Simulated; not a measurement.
{"series": "Guests put into the same voids of amorphous TaB₂, in which only the guest changes", "guest": "Rh", "host": "amorphous TaB₂", "what": "One extra Rh atom, put in turn into each cell's roomiest void and the roomiest that lies 4.5 Å or more from that, and the lowest way that was found out of the place in which it comes to rest. That can be the site of a host atom, which it has pushed away. These are single hops, often uphill or with neighbours moving too, and not a path across the film.", "method": "Plane-wave PAW DFT in our DFT code, in neutral cells at the host's own lattice, with a Gaussian smearing of 0.1 eV and no vibrational terms. r²SCAN relaxed the atoms to about 0.025 eV/Å, and ran climbing-image elastic bands to 0.06, at the one k-point (¼, ¼, ¼) and without the program's default test that a top has only one unstable direction. Its energies are single points with a search for lower electronic states, on a shifted 2×2×2 mesh, with a smooth cutoff centred on 510 eV, and are extrapolated to no smearing. PBEsol and RPBE have the same structures, scaled to the host's volume in that functional, with no relaxation or search of their own, so a very low barrier can come out negative. They start from r²SCAN's state, or for a foreign guest from V to Ni afresh, with a moment on it.", "search": "The learned potential PET-MAD-S 1.6 let the guest fall, up to six times, to any lower state that it found within 2 Å or behind a barrier under 0.3 eV. It then pulled it in up to 16 directions until it rested in a well 2 Å or more away, and relaxed up to six of those paths. r²SCAN ran up to four of the lowest. From r²SCAN's start, another learned potential then made bands to up to 32 points around the guest, and r²SCAN ran up to three of the lowest. Where r²SCAN met a lower start, both searches proposed again from there, for up to six rounds in all. r²SCAN's lowest band from the last start that moves the guest 1.8 Å or more is given, with any that ends in a well preferred. In 1 of the voids a like guest's result pointed to a much lower path or site, so its path, or its whole structure with this guest in its place, was tried too, with more rounds from any lower start. ", "definitions": "The solution energy is the cell's with the guest, less the host's and that of an atom of the guest's element. Where the host relaxed to a lower state once the guest was taken out, that state is the reference (host_settled_by_eV). The barrier is the path's top over its start, and the top over the element is the sum of those two. Any settling of the glass along the path counts in its top and end. An element's reference is its crystal, relaxed in each functional: face-centred cubic Rh. A rate is (kT/h) exp(−barrier/kT), with that prefactor assumed, for a guest that is already at the start. It ignores the hop back, and so is no rate of diffusion. Neighbours lie within 0.45 Å of the sum of the two covalent radii. Charges and volumes are Bader's, and are null where the program warned of unstable basins at or beside the guest, and for Be, whose charges proved erratic. Moments are Hirshfeld's, and in a host that is otherwise no magnet a small one on the cell alone may be an artefact. atoms_near lists those within 3.6 Å of the guest, by their x, y and z from it in Å. band is at the one k-point, and gives each image's distance of the guest from its start in Å, and its energy in eV. Of the other bands, an unfinished one was usually stopped as too high, so its top is no saddle, and one to no well ends under 0.05 eV below its top. band's_warnings are the program's own codes. estimated_change_at_a_relaxed_volume_eV comes from the pressures and the bulk modulus, and isn't included in any value.", "lab_check": "This missed its check. It rests on three loose measurements of Cu's activation energy, with a mark of 25% on average. The last probably includes the energy of solution, and our mean top over the element is 58% under it. We found no value that we could use for amorphous Ta–N, Ta–Si–N, Ti–Si–N, W–N or a carbide. In 32 scored cases in metallic glasses the same barrier was on average 53% off, and too low in all. So these single hops' barriers and rates shouldn't be taken for those of long-range diffusion. No solution energy was checked.", "known_errors": "Sites differ, so in nitrides and carbides a case's mean solution energy has a standard error of about 0.24 eV (34% of its typical size), and its mean barrier one of 0.23 eV (18%). In other hosts those are 0.16 eV (26%) and 0.18 eV (16%). A missed path leaves a barrier too high, and a missed site leaves a solution energy too high and usually its barrier too low. A settling of the glass that no run exposed counts as binding, and leaves a solution energy too low. The later rounds of the search lowered the first round's top by over 0.1 eV in 161 of 791 voids. In 5% of hops the motion across the top is chiefly the host's, so the barrier of the guest's own step may differ. In 15 cases, a search twice as hard from another seed moved 90 solution energies by a mean of 0.24 eV (31% of their mean size): 22 down and 14 up by over 0.1 eV, and at worst by 2.0. It moved 88 barriers by a mean of 0.29 eV (22% of their mean size): 22 down and 24 up by over 0.1 eV, and at worst by 2.5. It moved those 15 cases' mean barriers by a mean of 0.16 eV (12% of their mean size). Going from the one k-point to the mesh moved 1309 barriers of voids and vacancies by a mean of 0.05 eV (5% of their mean size), and a 3×3×3 mesh then moved 16 voids' barriers by a mean of 0.02 eV (1% of their mean size). VASP's r²SCAN, on the same structures, differed from 23 barriers by a mean of 0.005 eV (0.5% of their mean size). The test of a top's order left 13 voids' barriers unchanged, 12 of them in metallic glasses. Three more, in trial cells of nitrides, gave no comparison, as the repeat found a lower start. No larger cell was tried.", "the_host": {"cells": "3 periodic cells with no surface, chosen from four or five for a low energy and no strong Bragg peak, though so small a cell can be partly ordered or demixed. Learned potentials quenched them from the melt (NEP89, under 1 GPa, at about 40 K/ps). The learned PET-MAD-S 1.6 annealed each briefly and kept whichever of 520 or more local disturbances, swaps of unlike atoms among them, lowered it, and r²SCAN relaxed it to about zero stress. Such a glass can still settle further, and a deposited film can be more porous, less pure or crystalline.", "atoms_in_a_cell": {"B": 80, "Ta": 40}, "in_r²SCAN_without_spin": {"density_g_cm3": 11.28, "one_cell's_rough_bulk_modulus_GPa": 250, "states_at_the_Fermi_level_per_eV_and_atom": 0.24, "mean_Bader_charges_e": {"B": -0.72, "Ta": 1.44}}}, "over_the_voids": {"solution_energy_eV": {"count": 6, "mean": {"r²SCAN": -0.3, "PBEsol": -0.57, "RPBE": -0.32}, "r²SCAN's_range": [-1.16, 0.19], "r²SCAN's_standard_error": 0.19, "methods'_agreement_beyond_0.05_eV": {"on_each_member's_sign": {"agree": 4, "disagree": 1, "too_close_to_tell": 1}, "on_each_pair's_order": {"agree": 14, "disagree": 0, "too_close_to_tell": 1}}}, "barrier_eV": {"count": 6, "mean": {"r²SCAN": 1.97, "PBEsol": 1.99, "RPBE": 1.81}, "r²SCAN's_range": [1.33, 2.57], "r²SCAN's_standard_error": 0.21, "methods'_agreement_beyond_0.05_eV": {"on_each_member's_sign": {"agree": 6, "disagree": 0}, "on_each_pair's_order": {"agree": 13, "disagree": 2}}}, "top_over_the_element_eV": {"count": 6, "mean": {"r²SCAN": 1.67, "PBEsol": 1.42, "RPBE": 1.49}, "r²SCAN's_range": [1.05, 2.28], "r²SCAN's_standard_error": 0.2, "methods'_agreement_beyond_0.05_eV": {"on_each_member's_sign": {"agree": 6, "disagree": 0}, "on_each_pair's_order": {"agree": 14, "disagree": 0, "too_close_to_tell": 1}}}}, "voids": [{"cell": 1, "solution_energy_eV": {"r²SCAN": 0.04, "PBEsol": -0.31, "RPBE": -0.04}, "barrier_eV": {"r²SCAN": 2.01, "PBEsol": 1.89, "RPBE": 1.85}, "top_over_the_element_eV": {"r²SCAN": 2.05, "PBEsol": 1.58, "RPBE": 1.81}, "end_over_start_eV": {"r²SCAN": 1.25, "PBEsol": 1.39, "RPBE": 1.22}, "log10_of_the_hop's_rate_per_s": {"100 °C": {"r²SCAN": -14.3, "PBEsol": -12.7, "RPBE": -12.1, "spread": 2.2}, "400 °C": {"r²SCAN": -1.9, "PBEsol": -1.0, "RPBE": -0.7, "spread": 1.2}}, "in_r²SCAN": {"start's_distance_from_the_void_Å": 0.5, "at_the_start": {"neighbours": {"B": {"count": 8, "shortest_Å": 2.1, "mean_Å": 2.25}, "Ta": {"count": 7, "shortest_Å": 2.67, "mean_Å": 3.06}}, "charge_e": -0.28, "volume_Å³": 13.5, "moment_μB": 0.0, "atoms_near": "B -0.84 -0.15 1.92; B -2.00 0.09 0.63; B 2.17 -0.48 0.14; B 1.65 0.69 1.33; B -1.14 1.50 1.24; B 0.58 2.01 1.04; B -1.81 -1.38 -0.58; B 0.19 1.03 -2.13; Ta 1.38 -1.16 -1.96; B 1.67 -2.17 0.22; Ta 2.03 1.75 -0.83; Ta 1.09 -1.53 2.32; Ta -2.27 0.47 -1.91; Ta -0.73 2.82 -0.90; B -0.32 -0.20 -3.21; B -3.35 -0.53 -0.15; Ta -0.29 -3.39 -0.36; Ta -2.17 -2.10 1.74"}, "host_atoms_displaced_over_1_Å_at_the_start": {}, "rise_in_the_cell's_pressure_on_insertion_GPa": 1.74, "estimated_change_at_a_relaxed_volume_eV": {"solution_energy": -0.04, "barrier": 0.0}, "at_the_top": {"neighbours": {"B": {"count": 6, "shortest_Å": 2.09, "mean_Å": 2.26}, "Ta": {"count": 6, "shortest_Å": 2.6, "mean_Å": 2.98}}, "charge_e": -0.41, "volume_Å³": 14.9, "moment_μB": 0.0, "atoms_near": "B 0.87 1.23 -1.45; B -1.56 -0.06 1.39; B -1.58 -1.39 0.30; B 0.20 -0.06 -2.33; B -0.44 1.37 1.85; B -0.17 -0.25 2.54; Ta 2.05 -1.12 -1.15; Ta -1.96 1.15 -1.48; B 2.62 -0.47 0.94; Ta -0.03 2.91 -0.07; B 1.24 2.09 1.84; Ta -0.91 -2.19 -2.01; Ta 2.62 1.74 -0.02; B 2.23 0.71 2.14; B 2.20 -2.12 0.97; B -3.24 -0.68 0.19; Ta 0.28 -3.35 0.39; B -1.29 -0.10 -3.34"}, "moving_most_across_the_top": "the guest", "at_the_end": {"neighbours": {"B": {"count": 7, "shortest_Å": 2.1, "mean_Å": 2.26}, "Ta": {"count": 6, "shortest_Å": 2.76, "mean_Å": 2.99}}, "charge_e": -0.33, "volume_Å³": 14.7, "moment_μB": 0.0}, "jump_Å": 2.31, "neighbours_left_behind": 9, "other_atoms_that_moved_over_1_Å": ["Ta 2.2", "B 1.1"], "band": [[0.0, 0.0], [0.0, 0.11], [0.6, 0.9], [1.0, 1.86], [1.8, 1.75], [2.3, 1.64], [2.3, 1.06]], "other_bands'_tops_eV": ["2.62", "3.04", "3.04 (unfinished)", "3.21 (unfinished)"], "moved_with_spin": false, "rise_in_the_cell's_pressure_from_start_to_top_GPa": 0.02}}, {"cell": 1, "doubts": ["Some of these results are doubtful; see the notes after them."], "solution_energy_eV": {"r²SCAN": -0.34, "PBEsol": -0.73, "RPBE": -0.35}, "barrier_eV": {"r²SCAN": 1.61, "PBEsol": 1.8, "RPBE": 1.51}, "top_over_the_element_eV": {"r²SCAN": 1.26, "PBEsol": 1.07, "RPBE": 1.16}, "end_over_start_eV": {"r²SCAN": 1.1, "PBEsol": 1.36, "RPBE": 1.11}, "log10_of_the_hop's_rate_per_s": {"100 °C": {"r²SCAN": -8.8, "PBEsol": -11.4, "RPBE": -7.6, "spread": 3.8}, "400 °C": {"r²SCAN": 1.1, "PBEsol": -0.3, "RPBE": 1.8, "spread": 2.1}}, "in_r²SCAN": {"start's_distance_from_the_void_Å": 0.7, "at_the_start": {"neighbours": {"B": {"count": 8, "shortest_Å": 2.04, "mean_Å": 2.26}, "Ta": {"count": 6, "shortest_Å": 2.81, "mean_Å": 2.94}}, "charge_e": -0.45, "volume_Å³": 14.1, "moment_μB": 0.0, "atoms_near": "B 1.72 -0.63 0.89; B -1.45 0.02 1.53; B 0.24 -1.19 1.76; B 0.52 0.43 -2.06; B 0.56 1.88 -0.93; B -2.29 0.16 -0.01; B -1.83 -0.92 -1.36; B -0.59 -2.23 -1.30; Ta -1.22 2.37 0.88; Ta 2.60 0.51 -1.11; Ta -1.92 -2.15 0.63; Ta 1.68 2.08 1.27; Ta -1.51 1.46 -2.10; Ta 1.18 -2.84 0.09; B 1.50 -0.80 -2.75; B 3.21 0.05 1.27; B 3.15 -1.43 0.21; B 0.87 -2.49 -2.27; B -1.67 1.06 2.87; B -0.20 -2.81 2.12"}, "host_atoms_displaced_over_1_Å_at_the_start": {"B": 1}, "rise_in_the_cell's_pressure_on_insertion_GPa": 1.44, "estimated_change_at_a_relaxed_volume_eV": {"solution_energy": -0.03, "barrier": -0.08}, "at_the_top": {"neighbours": {"B": {"count": 5, "shortest_Å": 1.96, "mean_Å": 2.26}, "Ta": {"count": 5, "shortest_Å": 2.61, "mean_Å": 2.73}}, "charge_e": -0.61, "volume_Å³": 15.4, "moment_μB": 0.0, "atoms_near": "B -1.66 -0.92 0.49; B 1.33 -1.23 -1.06; B -0.76 -0.75 2.06; B -1.05 1.39 -1.60; B 2.53 -0.49 -0.12; Ta 0.19 2.60 0.08; Ta 1.31 -1.94 1.35; Ta 1.05 0.93 -2.32; Ta 0.70 1.03 2.41; B -2.85 0.27 0.27; Ta -0.40 -2.67 -1.13; B 2.25 1.76 0.68; B 2.64 0.20 1.36; B -1.61 0.89 2.39; B -1.78 -2.50 0.98; B 2.72 -0.60 -1.79; B -0.99 0.69 -3.15"}, "moving_most_across_the_top": "B, 2.6 Å from the guest", "at_the_end": {"neighbours": {"B": {"count": 7, "shortest_Å": 2.03, "mean_Å": 2.27}, "Ta": {"count": 5, "shortest_Å": 2.62, "mean_Å": 2.76}}, "charge_e": -0.45, "volume_Å³": 14.3, "moment_μB": 0.0}, "jump_Å": 2.57, "neighbours_left_behind": 9, "other_atoms_that_moved_over_1_Å": ["B 2.6", "B 2.1", "B 1.9", "B 1.5"], "band": [[0.0, 0.0], [0.1, 0.47], [0.2, 1.34], [0.1, 0.81], [1.1, 1.45], [1.6, 1.15], [1.9, 1.76], [2.0, 1.32], [2.0, 1.18], [2.1, 1.26], [2.6, 1.05]], "other_bands'_tops_eV": ["2.23", "2.13 (unfinished)", "2.23 (unfinished)", "2.36 (unfinished)"], "moved_with_spin": false, "rise_in_the_cell's_pressure_from_start_to_top_GPa": 1.33}, "notes_on_the_results": {"doubts": ["The motion across the top is chiefly that of other atoms, so the barrier of the hopping atom's own step may differ."]}}, {"cell": 2, "solution_energy_eV": {"r²SCAN": 0.19, "PBEsol": -0.1, "RPBE": 0.15}, "barrier_eV": {"r²SCAN": 1.77, "PBEsol": 1.72, "RPBE": 1.57}, "top_over_the_element_eV": {"r²SCAN": 1.97, "PBEsol": 1.62, "RPBE": 1.72}, "end_over_start_eV": {"r²SCAN": 1.02, "PBEsol": 1.3, "RPBE": 1.02}, "log10_of_the_hop's_rate_per_s": {"100 °C": {"r²SCAN": -11.0, "PBEsol": -10.4, "RPBE": -8.3, "spread": 2.7}, "400 °C": {"r²SCAN": -0.1, "PBEsol": 0.3, "RPBE": 1.4, "spread": 1.5}}, "in_r²SCAN": {"start's_distance_from_the_void_Å": 0.3, "at_the_start": {"neighbours": {"B": {"count": 7, "shortest_Å": 2.07, "mean_Å": 2.21}, "Ta": {"count": 5, "shortest_Å": 2.6, "mean_Å": 2.73}}, "charge_e": -0.74, "volume_Å³": 13.9, "moment_μB": 0.0, "atoms_near": "B -1.57 0.10 1.34; B 0.63 1.47 -1.37; B 1.11 -1.63 0.92; B -2.12 -0.39 -0.41; B 1.65 1.55 0.25; B -0.66 -1.52 1.65; B 1.92 0.04 1.34; Ta 2.14 -0.71 -1.30; Ta -1.73 1.99 -0.51; Ta -0.49 -2.59 -0.58; Ta 0.18 1.74 2.17; Ta -0.89 0.09 -2.75; B 0.60 2.98 -0.48; B -2.12 1.74 1.77; B -3.10 0.65 0.81; B 1.78 -2.94 -0.08; B 0.46 -1.92 -2.85; B 1.28 1.29 -2.99"}, "host_atoms_displaced_over_1_Å_at_the_start": {}, "rise_in_the_cell's_pressure_on_insertion_GPa": 2.26, "estimated_change_at_a_relaxed_volume_eV": {"solution_energy": -0.08, "barrier": -0.05}, "at_the_top": {"neighbours": {"B": {"count": 6, "shortest_Å": 2.0, "mean_Å": 2.26}, "Ta": {"count": 8, "shortest_Å": 2.64, "mean_Å": 3.03}}, "charge_e": -0.57, "volume_Å³": 14.6, "moment_μB": 0.0, "atoms_near": "B -1.25 1.35 0.80; B -0.61 -1.96 0.45; B 1.85 -0.94 -0.34; B -1.38 0.13 -1.67; B 2.44 0.73 0.19; Ta 0.15 -1.90 -1.83; B 0.05 -1.74 2.00; Ta -2.67 -0.83 0.20; Ta 0.79 2.54 1.00; Ta 1.75 -0.27 2.22; Ta -1.27 0.03 2.61; B -2.61 1.52 -0.11; Ta -1.08 2.53 -1.48; B 2.26 2.16 -0.86; B -1.72 -2.78 -0.69; B 1.20 2.03 -2.41; B -1.71 2.92 0.79; Ta 2.61 0.06 -2.31; B 2.41 -2.30 -1.27; B -1.35 2.30 2.37; Ta 1.35 -3.24 0.65"}, "moving_most_across_the_top": "the guest", "at_the_end": {"neighbours": {"B": {"count": 6, "shortest_Å": 1.98, "mean_Å": 2.22}, "Ta": {"count": 6, "shortest_Å": 2.58, "mean_Å": 2.78}}, "charge_e": -0.65, "volume_Å³": 14.3, "moment_μB": 0.0}, "jump_Å": 2.65, "neighbours_left_behind": 7, "other_atoms_that_moved_over_1_Å": ["B 2.7"], "band": [[0.0, 0.0], [0.0, 0.28], [0.2, 0.71], [0.8, 1.48], [1.4, 1.76], [1.8, 1.59], [1.9, 1.14], [2.0, 1.07], [2.4, 1.48], [2.6, 1.59], [2.6, 1.18]], "band's_warnings": ["neb_end_point"], "other_bands'_tops_eV": ["2.40 (unfinished)", "2.71 (unfinished)", "3.74 (unfinished)"], "moved_with_spin": false, "rise_in_the_cell's_pressure_from_start_to_top_GPa": 0.62}}, {"cell": 2, "took_the_site_of_a_host_atom": "B", "solution_energy_eV": {"r²SCAN": -0.25, "PBEsol": -0.52, "RPBE": -0.25}, "barrier_eV": {"r²SCAN": 2.53, "PBEsol": 2.82, "RPBE": 2.38}, "top_over_the_element_eV": {"r²SCAN": 2.28, "PBEsol": 2.3, "RPBE": 2.14}, "end_over_start_eV": {"r²SCAN": 1.11, "PBEsol": 1.58, "RPBE": 1.08}, "log10_of_the_hop's_rate_per_s": {"100 °C": {"r²SCAN": -21.3, "PBEsol": -25.2, "RPBE": -19.3, "spread": 5.9}, "400 °C": {"r²SCAN": -5.8, "PBEsol": -8.0, "RPBE": -4.7, "spread": 3.3}}, "in_r²SCAN": {"start's_distance_from_the_void_Å": 2.1, "at_the_start": {"neighbours": {"B": {"count": 6, "shortest_Å": 2.09, "mean_Å": 2.21}, "Ta": {"count": 7, "shortest_Å": 2.62, "mean_Å": 2.91}}, "charge_e": -0.55, "volume_Å³": 14.8, "moment_μB": 0.0, "atoms_near": "B -0.03 0.00 -2.09; B -1.34 0.91 -1.41; B -0.60 -0.77 1.92; B -0.75 1.10 1.79; B 0.64 2.02 0.92; B 1.01 -1.16 1.74; Ta -2.49 -0.21 0.79; Ta 2.51 0.23 0.80; Ta 0.89 2.13 -1.59; Ta -1.83 -1.51 -1.86; Ta 2.12 -0.28 -2.14; Ta -0.49 -2.97 0.47; B 1.99 -2.21 0.83; Ta -1.54 2.79 0.09; B 1.18 1.65 2.55; B 2.21 2.50 0.27; B 1.58 0.01 3.00; B 2.93 -1.64 -0.48; B -1.85 -1.92 2.33; B 0.27 -1.00 -3.42"}, "host_atoms_displaced_over_1_Å_at_the_start": {"B": 6}, "rise_in_the_cell's_pressure_on_insertion_GPa": 2.55, "estimated_change_at_a_relaxed_volume_eV": {"solution_energy": -0.11, "barrier": -0.22}, "at_the_top": {"neighbours": {"B": {"count": 8, "shortest_Å": 2.04, "mean_Å": 2.28}, "Ta": {"count": 6, "shortest_Å": 2.53, "mean_Å": 3.01}}, "charge_e": -0.38, "volume_Å³": 13.8, "moment_μB": 0.0, "atoms_near": "B 0.93 1.80 -0.23; B -0.49 0.81 1.89; B -0.55 -1.91 0.77; B 1.04 -1.90 0.46; B 1.34 1.20 1.35; B 1.77 -0.51 1.59; B -1.97 1.12 0.93; Ta -2.27 -1.04 -0.40; B -1.09 0.19 -2.33; Ta 2.61 -0.48 -0.54; Ta -1.34 2.22 -1.09; B 0.19 -0.76 -2.76; Ta 1.05 1.40 -2.65; B 2.48 1.86 -0.93; Ta -1.51 -0.99 2.74; B 1.94 -2.85 -0.55; Ta -0.21 2.99 1.83; B -1.84 -2.89 1.11"}, "moving_most_across_the_top": "the guest", "at_the_end": {"neighbours": {"B": {"count": 7, "shortest_Å": 2.08, "mean_Å": 2.18}, "Ta": {"count": 6, "shortest_Å": 2.63, "mean_Å": 2.85}}, "charge_e": -0.43, "volume_Å³": 14.1, "moment_μB": 0.0}, "jump_Å": 2.18, "neighbours_left_behind": 6, "other_atoms_that_moved_over_1_Å": ["B 2.1", "B 1.1"], "band": [[0.0, 0.0], [0.0, 0.08], [0.1, 0.35], [0.2, 0.65], [0.5, 1.31], [1.0, 2.15], [1.4, 2.56], [1.9, 1.74], [2.2, 1.1], [2.2, 1.22]], "band's_warnings": ["neb_end_point"], "other_bands'_tops_eV": ["3.02", "3.34 (unfinished)", "5.03 (unfinished)", "5.53 (unfinished)"], "moved_with_spin": false, "rise_in_the_cell's_pressure_from_start_to_top_GPa": 1.99}}, {"cell": 3, "solution_energy_eV": {"r²SCAN": -0.28, "PBEsol": -0.51, "RPBE": -0.27}, "barrier_eV": {"r²SCAN": 1.33, "PBEsol": 1.11, "RPBE": 1.11}, "top_over_the_element_eV": {"r²SCAN": 1.05, "PBEsol": 0.6, "RPBE": 0.84}, "end_over_start_eV": {"r²SCAN": -0.05, "PBEsol": 0.14, "RPBE": -0.12}, "log10_of_the_hop's_rate_per_s": {"100 °C": {"r²SCAN": -5.0, "PBEsol": -2.0, "RPBE": -2.1, "spread": 3.0}, "400 °C": {"r²SCAN": 3.2, "PBEsol": 4.9, "RPBE": 4.9, "spread": 1.7}}, "in_r²SCAN": {"start's_distance_from_the_void_Å": 0.4, "at_the_start": {"neighbours": {"B": {"count": 6, "shortest_Å": 2.04, "mean_Å": 2.21}, "Ta": {"count": 6, "shortest_Å": 2.62, "mean_Å": 2.81}}, "charge_e": -0.65, "volume_Å³": 15.0, "moment_μB": 0.0, "atoms_near": "B -1.96 -0.41 -0.38; B 1.31 0.02 1.66; B -0.50 0.31 2.09; B 1.73 -1.26 0.60; B 1.19 -1.49 -1.25; B -1.80 -0.93 1.30; Ta -0.89 0.42 -2.43; Ta 0.84 2.20 1.38; Ta 2.64 0.54 -0.51; Ta -1.09 -2.43 -0.86; B -0.90 2.76 -0.40; B 1.14 -2.70 0.05; Ta -2.35 1.41 1.14; Ta 0.16 -2.02 2.24; B -3.06 0.53 -1.15; B 0.20 -2.00 -2.68; B 1.79 1.16 -2.81"}, "host_atoms_displaced_over_1_Å_at_the_start": {}, "rise_in_the_cell's_pressure_on_insertion_GPa": 2.14, "estimated_change_at_a_relaxed_volume_eV": {"solution_energy": -0.07, "barrier": 0.01}, "at_the_top": {"neighbours": {"B": {"count": 6, "shortest_Å": 2.11, "mean_Å": 2.32}, "Ta": {"count": 6, "shortest_Å": 2.61, "mean_Å": 2.86}}, "charge_e": -0.59, "volume_Å³": 15.7, "moment_μB": 0.0, "atoms_near": "B 0.65 0.64 1.90; B 2.05 -0.82 -0.01; B -1.70 0.67 -1.28; B -1.07 -0.89 -1.84; B -1.02 -1.23 1.77; Ta -1.32 2.02 1.00; Ta 0.35 -2.37 -1.05; B 2.33 0.22 1.29; Ta 0.49 0.68 -2.62; Ta -2.54 -1.24 -0.12; Ta 1.40 -1.81 2.00; B 0.36 3.12 -0.62; B 2.57 -1.42 -1.46; Ta 2.03 2.39 1.12; B 0.37 2.13 2.80; B 2.55 -2.48 -0.06; B -1.79 -0.04 -3.10"}, "moving_most_across_the_top": "B, 2.4 Å from the guest", "at_the_end": {"neighbours": {"B": {"count": 4, "shortest_Å": 2.08, "mean_Å": 2.25}, "Ta": {"count": 7, "shortest_Å": 2.6, "mean_Å": 2.74}}, "charge_e": -0.99, "volume_Å³": 15.7, "moment_μB": 0.0}, "jump_Å": 2.75, "neighbours_left_behind": 6, "other_atoms_that_moved_over_1_Å": ["B 2.5", "B 1.1"], "band": [[0.0, 0.0], [0.1, 0.28], [0.4, 1.23], [0.6, 1.24], [0.9, 1.09], [1.3, 1.35], [1.9, 1.07], [2.3, 0.97], [2.8, -0.01], [2.8, -0.09]], "other_bands'_tops_eV": ["1.81 (unfinished)", "1.92 (unfinished)", "2.22 (unfinished)", "2.25 (unfinished)"], "moved_with_spin": false, "rise_in_the_cell's_pressure_from_start_to_top_GPa": -0.18}}, {"cell": 3, "took_the_site_of_a_host_atom": "B", "solution_energy_eV": {"r²SCAN": -1.16, "PBEsol": -1.24, "RPBE": -1.16}, "barrier_eV": {"r²SCAN": 2.57, "PBEsol": 2.6, "RPBE": 2.45}, "top_over_the_element_eV": {"r²SCAN": 1.42, "PBEsol": 1.36, "RPBE": 1.29}, "end_over_start_eV": {"r²SCAN": 2.15, "PBEsol": 2.19, "RPBE": 2.07}, "log10_of_the_hop's_rate_per_s": {"100 °C": {"r²SCAN": -21.9, "PBEsol": -22.3, "RPBE": -20.2, "spread": 2.1}, "400 °C": {"r²SCAN": -6.1, "PBEsol": -6.3, "RPBE": -5.2, "spread": 1.1}}, "in_r²SCAN": {"start's_distance_from_the_void_Å": 2.3, "at_the_start": {"neighbours": {"B": {"count": 4, "shortest_Å": 2.1, "mean_Å": 2.27}, "Ta": {"count": 8, "shortest_Å": 2.6, "mean_Å": 2.94}}, "charge_e": -0.66, "volume_Å³": 15.9, "moment_μB": 0.0, "atoms_near": "B 1.56 1.23 -0.68; B 0.18 1.01 -2.00; B -0.90 -0.30 -2.15; B -0.31 -2.34 0.40; Ta -2.24 1.08 -0.76; Ta 1.32 -2.06 -1.23; Ta 0.57 -1.42 2.28; B 2.48 -0.05 -1.40; B -1.79 -1.98 1.07; Ta 0.72 2.29 1.64; Ta 2.77 0.00 0.92; B -2.81 -0.75 0.44; Ta -1.83 0.90 2.27; B -1.36 2.75 0.65; Ta -1.91 -2.21 -1.25; B 1.55 0.58 2.85; Ta 0.21 3.16 -1.11"}, "host_atoms_displaced_over_1_Å_at_the_start": {"B": 5}, "rise_in_the_cell's_pressure_on_insertion_GPa": 3.04, "estimated_change_at_a_relaxed_volume_eV": {"solution_energy": -0.14, "barrier": -0.1}, "at_the_top": {"neighbours": {"B": {"count": 4, "shortest_Å": 2.14, "mean_Å": 2.32}, "Ta": {"count": 6, "shortest_Å": 2.47, "mean_Å": 2.86}}, "charge_e": -0.76, "volume_Å³": 17.3, "moment_μB": 0.0, "atoms_near": "B -2.08 0.24 -0.45; B 0.92 -1.91 0.43; B -1.94 -0.10 1.20; Ta 1.55 -0.01 1.93; Ta -1.11 -1.26 -2.06; B 0.17 -1.87 1.95; Ta -1.19 2.11 -1.38; B 0.09 0.70 -2.70; Ta -0.93 2.00 1.74; B -0.99 -0.63 2.66; Ta 2.07 -0.95 -1.83; B 0.75 -2.79 -1.19; B 1.39 1.72 -2.29; Ta -0.84 -3.38 0.55; B 2.16 -2.85 -0.14"}, "moving_most_across_the_top": "the guest", "at_the_end": {"neighbours": {"B": {"count": 5, "shortest_Å": 2.09, "mean_Å": 2.19}, "Ta": {"count": 7, "shortest_Å": 2.52, "mean_Å": 2.93}}, "charge_e": -0.76, "volume_Å³": 16.8, "moment_μB": 0.0}, "jump_Å": 2.26, "neighbours_left_behind": 6, "other_atoms_that_moved_over_1_Å": ["B 2.2", "B 1.1"], "band": [[0.0, 0.0], [0.2, 0.2], [0.1, 1.27], [0.1, 1.16], [0.4, 0.97], [0.4, 1.0], [0.4, 0.98], [0.5, 0.87], [0.8, 1.34], [1.6, 2.42], [2.3, 1.97]], "other_bands'_tops_eV": ["3.56 (unfinished)", "3.67 (unfinished)", "4.21 (unfinished)", "4.43 (unfinished)", "4.85 (unfinished)"], "moved_with_spin": false, "rise_in_the_cell's_pressure_from_start_to_top_GPa": 0.97}}], "run_times": ["a search for paths on the learned potential PET-MAD-S 1.6 (121 atoms): 8,678 s on 16 vCPUs (AMD EPYC).", "r²SCAN relaxations and elastic bands in our DFT code, for a guest in a void, 12 runs (121 atoms): 31 to 89 s each on one H200.", "searches for saddles and their ends with a learned potential, and not DFT, 7 runs (121 atoms): 40 to 159 s each on one shared H100.", "searches for lower electronic states, and single points in r²SCAN, PBEsol and RPBE, in our DFT code, 8 runs (120 to 121 atoms): 27 to 73 s each on one H200.", "r²SCAN relaxations and elastic bands in our DFT code, for a guest in a void, 3 runs (121 atoms): 31 to 50 s each on one H100.", "a search for paths on the learned potential PET-MAD-S 1.6 (121 atoms): 1,495 s on 4 vCPUs (Intel Xeon).", "searches for lower electronic states, and single points in r²SCAN, PBEsol and RPBE, in our DFT code (121 atoms): 93 s on one H100.", "r²SCAN relaxation of an element's crystal in our DFT code (1 atoms): 9 s on 8 vCPUs (AMD EPYC).", "PBEsol relaxation of an element's crystal in our DFT code (1 atoms): 7 s on 8 vCPUs (AMD EPYC).", "RPBE relaxation of an element's crystal in our DFT code (1 atoms): 9 s on 8 vCPUs (AMD EPYC)."]}